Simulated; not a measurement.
{"series": "GaN with 8 X on cation sites and 8 Hf on cation sites, in a cell of 48 formula units, as a film at 0% strain", "what_changes": "the element X", "about": "These values are gathered from the members' own records, and the series may have further members that aren't given here. A pair of members is compared in the methods that have both. The methods disagree on it if two put it in opposite orders, each by more than any stated margin, and it's otherwise too close to tell if one is within that margin. Signs are counted likewise. A percentage is null where the mean size is within the margin. Agreement between methods doesn't show that they're right.", "quantities": [{"quantity": "the wurtzite phase's gap, in eV", "methods_and_checks": ["DFT, from structures that the learned potential PET-MAD proposed. Each semilocal functional has its own relaxations, and any other method is a single point on those of r²SCAN+rVV10. A film is a bulk cell, strained from its own composition's stress-free wurtzite phase. The gap counts a defect's level. The nearest checks against measurements follow. The HSE06 gap, against AlScN, AlBN, AlYN and ZnMgO films: 12% off on 13 values (mark 10%); the changes are 39% off; 7 of 8 go the right way. This missed our marks."], "members": [{"member": "Mg", "r²SCAN+rVV10": 2.1, "r²SCAN": 2.1, "PBEsol": 1.63, "LDA": 1.81, "HSE06": 2.9}, {"member": "Ca", "r²SCAN+rVV10": 1.67, "r²SCAN": 1.67, "PBEsol": 1.27, "LDA": 1.44, "HSE06": 2.46}, {"member": "Zn", "r²SCAN+rVV10": 1.68, "r²SCAN": 1.69, "PBEsol": 1.27, "LDA": 1.45, "HSE06": 2.54}], "agreement": {"margin": 0.03, "all methods": {"on_each_member's_sign": {"agree": 3, "disagree": 0}, "on_each_pair's_order": {"agree": 2, "disagree": 0, "too_close_to_tell": 1}}, "r²SCAN against r²SCAN+rVV10": {"on_each_member's_sign": {"agree": 3, "disagree": 0}, "on_each_pair's_order": {"agree": 2, "disagree": 0, "too_close_to_tell": 1}, "mean_difference": 0.00333, "mean_absolute_difference_as_percent_of_the_mean_size": 0.2, "mean_absolute_difference_in_changes_between_members_as_percent_of_their_mean_size": 2.3}, "PBEsol against r²SCAN+rVV10": {"on_each_member's_sign": {"agree": 3, "disagree": 0}, "on_each_pair's_order": {"agree": 2, "disagree": 0, "too_close_to_tell": 1}, "mean_difference": -0.427, "mean_absolute_difference_as_percent_of_the_mean_size": 23.5, "mean_absolute_difference_in_changes_between_members_as_percent_of_their_mean_size": 16.3}, "LDA against r²SCAN+rVV10": {"on_each_member's_sign": {"agree": 3, "disagree": 0}, "on_each_pair's_order": {"agree": 2, "disagree": 0, "too_close_to_tell": 1}, "mean_difference": -0.25, "mean_absolute_difference_as_percent_of_the_mean_size": 13.8, "mean_absolute_difference_in_changes_between_members_as_percent_of_their_mean_size": 14.0}, "HSE06 against r²SCAN+rVV10": {"on_each_member's_sign": {"agree": 3, "disagree": 0}, "on_each_pair's_order": {"agree": 2, "disagree": 0, "too_close_to_tell": 1}, "mean_difference": 0.817, "mean_absolute_difference_as_percent_of_the_mean_size": 45.0, "mean_absolute_difference_in_changes_between_members_as_percent_of_their_mean_size": 16.3}}}, {"quantity": "the barrier to uniform reversal by the layered hexagonal structure, in meV per formula unit", "methods_and_checks": ["DFT, from structures that the learned potential PET-MAD proposed. Each semilocal functional has its own relaxations, and any other method is a single point on those of r²SCAN+rVV10. A film is a bulk cell, strained from its own composition's stress-free wurtzite phase. A barrier is its top over the starting state, so it leaves out the larger climb from any lower structure on the way. Barriers have no measured values. The nearest checks against measurements follow, for r²SCAN+rVV10. The steepest slope of a uniform reversal's energy against its polarisation, in stress-free cells, against alloy films' coercive fields: 4.0 times as large on 9 values (mark 50%). This missed our marks. In clamped AlScN it's 6 times. Films switch by nuclei and moving walls. That slope's relative changes, against those of coercive fields: the changes are 39% off; 12 of 14 go the right way. This met our marks."], "members": [{"member": "Mg", "r²SCAN+rVV10": 344.3, "r²SCAN": 346.3, "PBEsol": 325.7, "LDA": 338.5, "HSE06": 352.9}, {"member": "Ca", "r²SCAN+rVV10": 338.3, "r²SCAN": 338.9, "PBEsol": 317.4, "LDA": 319.6, "HSE06": 349.1}, {"member": "Zn", "r²SCAN+rVV10": 373.6, "r²SCAN": 371.6, "PBEsol": 353.1, "LDA": 371.0, "HSE06": 381.2}], "agreement": {"margin": 2.0, "all methods": {"on_each_member's_sign": {"agree": 3, "disagree": 0}, "on_each_pair's_order": {"agree": 3, "disagree": 0}}, "r²SCAN against r²SCAN+rVV10": {"on_each_member's_sign": {"agree": 3, "disagree": 0}, "on_each_pair's_order": {"agree": 3, "disagree": 0}, "mean_difference": 0.2, "mean_absolute_difference_as_percent_of_the_mean_size": 0.4, "mean_absolute_difference_in_changes_between_members_as_percent_of_their_mean_size": 11.3}, "PBEsol against r²SCAN+rVV10": {"on_each_member's_sign": {"agree": 3, "disagree": 0}, "on_each_pair's_order": {"agree": 3, "disagree": 0}, "mean_difference": -20.0, "mean_absolute_difference_as_percent_of_the_mean_size": 5.7, "mean_absolute_difference_in_changes_between_members_as_percent_of_their_mean_size": 6.5}, "LDA against r²SCAN+rVV10": {"on_each_member's_sign": {"agree": 3, "disagree": 0}, "on_each_pair's_order": {"agree": 3, "disagree": 0}, "mean_difference": -9.03, "mean_absolute_difference_as_percent_of_the_mean_size": 2.6, "mean_absolute_difference_in_changes_between_members_as_percent_of_their_mean_size": 45.6}, "HSE06 against r²SCAN+rVV10": {"on_each_member's_sign": {"agree": 3, "disagree": 0}, "on_each_pair's_order": {"agree": 3, "disagree": 0}, "mean_difference": 9.0, "mean_absolute_difference_as_percent_of_the_mean_size": 2.6, "mean_absolute_difference_in_changes_between_members_as_percent_of_their_mean_size": 9.1}}}, {"quantity": "the barrier on the lowest free path found, in meV per formula unit", "methods_and_checks": ["DFT, from structures that the learned potential PET-MAD proposed. Each semilocal functional has its own relaxations, and any other method is a single point on those of r²SCAN+rVV10. A film is a bulk cell, strained from its own composition's stress-free wurtzite phase. A barrier is its top over the starting state, so it leaves out the larger climb from any lower structure on the way. On a free path the rows of atoms needn't reverse in step, so its barrier depends on the cell's size. The main method is r²SCAN+rVV10. The other methods have only the saddle that is highest in the main one. Barriers have no measured values. The nearest checks against measurements follow, for r²SCAN+rVV10. The steepest slope of a uniform reversal's energy against its polarisation, in stress-free cells, against alloy films' coercive fields: 4.0 times as large on 9 values (mark 50%). This missed our marks. In clamped AlScN it's 6 times. Films switch by nuclei and moving walls. That slope's relative changes, against those of coercive fields: the changes are 39% off; 12 of 14 go the right way. This met our marks."]}, {"quantity": "the polarisation that reverses by the layered hexagonal structure, in μC/cm²", "methods_and_checks": ["DFT, from structures that the learned potential PET-MAD proposed. Each semilocal functional has its own relaxations, and any other method is a single point on those of r²SCAN+rVV10. A film is a bulk cell, strained from its own composition's stress-free wurtzite phase. The nearest checks against measurements follow, for r²SCAN+rVV10. The polarisation, against the remanent one of AlScN, AlBN, AlYN, AlGdN, GaScN and ZnMgO films: 7% off on 15 values (mark 10%); the changes are 37% off; 6 of 6 go the right way. This met our marks."], "members": [{"member": "Mg", "r²SCAN+rVV10": 120.6, "r²SCAN": 120.5, "PBEsol": 120.5, "LDA": 122.7}, {"member": "Ca", "r²SCAN+rVV10": 114.3, "r²SCAN": 114.2, "PBEsol": 114.4, "LDA": 116.4}, {"member": "Zn", "r²SCAN+rVV10": 123.2, "r²SCAN": 122.9, "PBEsol": 123.2, "LDA": 125.6}], "agreement": {"margin": 0.3, "all methods": {"on_each_member's_sign": {"agree": 3, "disagree": 0}, "on_each_pair's_order": {"agree": 3, "disagree": 0}}, "r²SCAN against r²SCAN+rVV10": {"on_each_member's_sign": {"agree": 3, "disagree": 0}, "on_each_pair's_order": {"agree": 3, "disagree": 0}, "mean_difference": -0.167, "mean_absolute_difference_as_percent_of_the_mean_size": 0.1, "mean_absolute_difference_in_changes_between_members_as_percent_of_their_mean_size": 2.2}, "PBEsol against r²SCAN+rVV10": {"on_each_member's_sign": {"agree": 3, "disagree": 0}, "on_each_pair's_order": {"agree": 3, "disagree": 0}, "mean_difference": 0.0, "mean_absolute_difference_as_percent_of_the_mean_size": 0.1, "mean_absolute_difference_in_changes_between_members_as_percent_of_their_mean_size": 2.2}, "LDA against r²SCAN+rVV10": {"on_each_member's_sign": {"agree": 3, "disagree": 0}, "on_each_pair's_order": {"agree": 3, "disagree": 0}, "mean_difference": 2.2, "mean_absolute_difference_as_percent_of_the_mean_size": 1.8, "mean_absolute_difference_in_changes_between_members_as_percent_of_their_mean_size": 3.4}}}]}